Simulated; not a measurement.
{"fragment": "Mo(cyclo[CCHCHCHCHCH])", "formula": "MoC6H5", "covered_by": "Si*, 12 in the cell, or 9.7 a nm²", "face": "tetragonal MoSi₂(112)", "about": "Part of a network of reactions for the thermal atomic layer deposition of MoSi2 on itself. The slab was cut from the crystal at rev-vdW-DF2's lattice (a = 3.215, c = 7.867 Å), and is 8.3 Å thick, with its lowest 57% of atoms held and Si outermost. In rev-vdW-DF2 it had the lowest surface energy of 19 endings of 9 low-index faces that aren't polar, each in its smallest cell, at chemical potentials midway between those of the film's equilibria with its two neighbouring solids. In rev-vdW-DF2's tests of this slab with Cl, CO and an adatom, a finer k-mesh than the energies' moved an energy of adsorption by up to 0.02 eV (1.8%), a wider cell (where the site was the same) by 0.03 eV (2.3%), and more held layers by 0.09 eV (7.4%), where the percentages are of those energies' mean size. Its outer atoms shift off their symmetric places, in patterns that lie within 0.02 eV a cell of one another. The film is taken to be this form of the crystal, though it may grow in another, or be amorphous.", "method": "Plane-wave PAW DFT in our DFT code. rev-vdW-DF2 made the structures and vibrations, from starts that learned potentials proposed, and r²SCAN+rVV10, optB88-vdW and RPBE are single points on those structures. optB88-vdW is close kin to rev-vdW-DF2, so their agreement shows little. RPBE has no dispersion, so it binds large fragments too weakly, to the slab and to each other. A star marks what is adsorbed. Energies are electronic, with no zero-point energy unless they say so. PET-MAD ran with D3 dispersion. The slab is Mo24Si60, with its lowest 48 atoms held, in a cell of 1.24 nm² by 27.5 Å, with a dipole correction. Its k-mesh is 2×2 shifted for structures and 3×3 for energies, which are extrapolated from a Gaussian smearing of 0.2 eV. Each energy had a search for lower electronic states. rev-vdW-DF2's also tested for a magnet, and the other methods have spin only where it found one. In a bond or a structure the slab's atoms are marked (s) and the layer's (l), and z is from the slab's highest atom under the layer alone. Atoms count as bonded within 1.22 times the sum of their covalent radii plus 0.1 Å, and hollows of different stacking aren't told apart. Wavenumbers are with the slab held still, so by the reduced mass the stretch of a bond to one of its atoms is too low, by up to about half where that atom is much the lighter. The layer is held still too, so the stretch of a heavy atom's bond to one of its light atoms can be several times too low. The layer serves as the surface. Its atoms stay near their places in the lowest arrangement found in which all touch the slab, and none of the slab's moves by over about 1.8 Å. Each energy is taken against that layer alone. Whatever the equation names is added to the whole layer. Whether such a layer would form, or last at a process's temperature, isn't tested here.", "the_layer_alone_in_rev-vdW-DF2": {"copies_by_their_bonds": {"Si to 1 Mo and 2 Si": 4, "Si to 1 Mo and 5 Si": 3, "Si to 1 Mo and 4 Si": 2, "Si to 1 Mo and 1 Si": 1, "Si to 1 Mo and 3 Si": 1, "Si to 1 Si": 1}, "contacts_of_bonding_length_between_copies": {"Si–Si": 10}, "it_rebuilds_the_face": "It moves atoms of the slab by up to about 1.4 Å."}, "known_errors": ["Against 9 binding energies of H, O and small molecules on Ru, Rh and Ir, derived from measurements, the mean absolute error was 0.33 eV (29% of the mean size) in rev-vdW-DF2, 0.49 (43%) in r²SCAN+rVV10, 0.33 (29%) in optB88-vdW and 0.29 (25%) in RPBE. In rev-vdW-DF2, all of them were too strong. RPBE's error is mostly that of NH₃ and two alkanes, which it binds too weakly or not at all. In rev-vdW-DF2, 7 differences between them of over 0.2 eV (0.61 on average) were 25% off, and 100% had the right sign. So rev-vdW-DF2 missed our pass mark (0.2 eV and 25%, with differences under 50% off and 85% right in sign). Trends between faces are barely tested. No measured case had a halogen, a precursor or a large ligand, or was on Mo or a compound.", "In all 26 whole reactions that were checked against tabulated enthalpies (of metal halides, carbonyls and RuO₄), all four methods put the way from the gaseous precursor to the film too far uphill, by a mean 1.6 to 1.9 eV a molecule (47% to 57% of the mean size). Their spread doesn't show this error, and how it's shared among the steps is unknown.", "That check is of clean faces. Among spectators only two values were checked, water's binding among O on Ru and CO's barrier to burning among O on Rh (with 0.44 of a layer, against the measured 0.5), and the mean absolute error was 0.18 eV (20% of the mean size) in rev-vdW-DF2, 0.33 (37%) in r²SCAN+rVV10, 0.18 (21%) in optB88-vdW and 0.27 (30%) in RPBE. These are too few for a pass.", "A lower arrangement may exist. A fragment that is no step's reactant has seldom had such a start.", "Of 161 random states and tops on covered faces, a search twice as long from another seed found one lower by over 0.1 eV for 29 (18%), by 1.12 eV at most, and only a higher one for 25. It found one for 1 of the 2 that had none.", "In 14 random cases with no spin in the narrower cells, VASP's r²SCAN+rVV10 gave the saddles' heights over their two ends within 0.008 eV of this program's on average (1.0% of their mean size), and 0.04 eV at worst."], "search": "The learned potential PET-MAD relaxed 112 starts, and then 96 changes to the lowest. Another learned potential relaxed the lowest again, with more starts. DFT relaxed 3 of the proposed structures.", "reaction": "Mo(solid) + 6 CH4(g) → Mo(cyclo[CCHCHCHCHCH])* + 9.5 H2(g)", "its_energy_eV": {"covered": {"rev-vdW-DF2": 5.45, "r²SCAN+rVV10": 6.35, "optB88-vdW": 5.49, "RPBE": 7.04, "range": "1.59 eV, 26% of their mean size (0.90 eV without RPBE)", "signs": "agree"}, "clean": {"rev-vdW-DF2": 4.83, "r²SCAN+rVV10": 5.5, "optB88-vdW": 4.9, "RPBE": 6.42}}, "rise_from_the_clean_face_eV": {"rev-vdW-DF2": 0.62, "r²SCAN+rVV10": 0.85, "optB88-vdW": 0.59, "RPBE": 0.63, "range": "0.26 eV, 39% of their mean size (0.26 eV without RPBE)", "signs": "agree"}, "in_rev-vdW-DF2": {"bonded": "Mo to 2 Mo and 8 Si; C to 1 Si", "bonded_on_the_clean_face": "Mo to 2 Mo and 5 Si; C to 1 Si", "bonds_to_the_slab_Å": {"Mo1–Si(l)": [2.49, 2.68], "Mo1–Si(s)": [2.53, 2.56, 2.58, 2.59, 2.65, 2.75], "Mo1–Mo(s)": [3.15, 3.19], "C2–Si(l)": [1.91]}, "own_bonds_Å": {"Mo1–C2": 2.43, "C2–C3": 1.42, "C3–C5": 1.41, "C5–C7": 1.38, "C7–C9": 1.41, "C2–C11": 1.43, "C9–C11": 1.38}, "bader_charge_e": -0.46, "bader_charges_e": {"Mo1": 0.31, "C2": -0.74, "C3": -0.1, "C5": -0.01, "C7": -0.01, "C9": -0.02, "C11": -0.03}, "work_function_eV": {"the_layer_alone": 4.51, "with_it": 4.14}, "structure_Å": "Mo1 0.00 0.00 -0.21; C2 -0.51 0.13 2.16; C3 -0.90 -1.23 2.02; H4 -1.85 -1.46 1.53; C5 -0.23 -2.27 2.70; H6 -0.57 -3.30 2.57; C7 0.82 -1.97 3.54; H8 1.34 -2.77 4.08; C9 1.23 -0.63 3.71; H10 2.07 -0.40 4.37; C11 0.60 0.39 3.02; H12 0.95 1.42 3.14; Si(s) -0.02 -0.13 -2.80; Mo(s) -0.87 2.28 -2.20; Mo(s) 2.41 -0.93 -2.08; Si(s) -1.65 -1.69 -1.42; Si(s) 1.56 1.48 -1.54; Si(s) -2.39 0.74 -0.76; Si(s) 0.24 2.72 0.12; Si(s) 0.65 -2.44 -0.77; Si(l) 2.34 -0.20 0.62; Si(l) -1.50 1.56 1.37"}, "notes": ["Mo(cyclo[CCHCHCHCHCH])* is bound differently on the clean face (Mo to 2 Mo and 5 Si; C to 1 Si), so the two faces' values are of unlike states."], "doubts": ["Some of these results are doubtful; see the notes after them."], "notes_on_the_results": {"doubts": ["Mo(cyclo[CCHCHCHCHCH])* moves distant atoms of the slab or the layer by up to 1.59 Å, so its energy may include a change of the face itself."]}, "run_times": ["a search for a fragment's layers with the learned potential PET-MAD (113 atoms): 2,237 s on 16 vCPUs (AMD EPYC).", "anneals by molecular dynamics, and relaxations with a learned potential, and not DFT (96 atoms): 104 s on one shared H100.", "relaxations with a learned potential, and not DFT, 2 runs (96 to 108 atoms): 2 to 37 s each on one shared H100.", "rev-vdW-DF2 relaxation of a slab in our DFT code, 8 runs (96 to 108 atoms): 75 to 706 s each on 16 vCPUs (AMD EPYC, Intel Xeon).", "rev-vdW-DF2 single point on a slab in our DFT code, with a search for lower electronic states, 6 runs (96 to 108 atoms): 35 to 380 s each on 16 vCPUs (AMD EPYC, Intel Xeon).", "a search for a fragment's poses with the learned potential PET-MAD (108 atoms): 1,693 s on 16 vCPUs (AMD EPYC).", "r²SCAN+rVV10 single point on a slab in our DFT code, with a search for lower electronic states, 3 runs (96 to 108 atoms): 94 to 197 s each on 16 vCPUs (AMD EPYC, Intel Xeon).", "optB88-vdW single point on a slab in our DFT code, with a search for lower electronic states, 3 runs (96 to 108 atoms): 43 to 66 s each on 16 vCPUs (AMD EPYC, Intel Xeon).", "RPBE single point on a slab in our DFT code, with a search for lower electronic states, 3 runs (96 to 108 atoms): 27 to 46 s each on 16 vCPUs (AMD EPYC).", "rev-vdW-DF2 force constants of an adsorbate by finite differences in our DFT code, 2 runs (108 atoms): 512 to 941 s each on 16 vCPUs (AMD EPYC, Intel Xeon)."]}